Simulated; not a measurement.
{"formula": "Y7O6F9", "space_group": "C2", "property": "effective masses", "method": {"name": "r²SCAN without spin–orbit coupling or phonons, as the bare bands' conductivity masses, averaged over each edge's carriers at 300 K", "program": "The DFT code and BoltzTraP2 26.3.1", "known_error": "In our tests against HSE06 with spin–orbit coupling, r²SCAN's mean masses were 8% off for the electrons of 12 semiconductors and 13% off for the holes of nine, which were mostly too light."}, "notes": ["A carrier's mass is the harmonic mean over directions.", "The distance to the next band is the least at one k-point, among the states within 0.1 eV of the edge.", "A density-of-states mass gives the effective density of states at 300 K, and can lie under the conductivity mass where a band isn't parabolic.", "Values are capped at 50 mₑ. A heavier mass is only rough, and the interpolation's noise can make it far too light.", "Coordinates of k are in the reciprocal axes of the conventional cell.", "The remaining notes are on the crystal's structure and ground state.", "The gap in r²SCAN is typically 20 to 30% too narrow, by our tests."], "values": {"electron_mass_mₑ": 2.4, "electron_masses_by_direction_mₑ": {"along c": 1.7, "along b": 1.9, "along a": 8.5}, "electron_density_of_states_mass_mₑ": 1.6, "effective_density_of_conduction_states_at_300_K_per_cm3": 5.3e+19, "conduction_bottom_at": "Γ", "distance_to_the_next_conduction_band_eV": 0.0, "hole_mass_mₑ": 2.2, "hole_masses_by_direction_mₑ": {"along b": 0.77, "along c": 17, "along a": "over 50"}, "hole_density_of_states_mass_mₑ": 3.6, "effective_density_of_valence_states_at_300_K_per_cm3": 1.7e+20, "valence_top_at": "zone-boundary point k = (0, 0, 0.5)", "distance_to_the_next_valence_band_eV": 0.05}, "structure": {"cell": {"a": 38.525, "b": 5.526, "c": 5.437, "beta": 90.17}, "sites": [["Y", "4c", 0.0352, 0.0018, 0.2102], ["Y", "4c", 0.0352, 0.5028, 0.7912], ["Y", "4c", 0.1063, 0.0326, 0.7995], ["Y", "4c", 0.1061, 0.5282, 0.2069], ["Y", "4c", 0.1764, 0.5, 0.7887], ["Y", "4c", 0.1771, 0.9743, 0.2112], ["Y", "4c", 0.2495, 0.0494, 0.7761], ["O", "2a", 0, 0.2408, 0], ["O", "2a", 0, 0.7405, 0], ["O", "4c", 0.0718, 0.2768, 0.0186], ["O", "4c", 0.0716, 0.7773, 0.9849], ["O", "4c", 0.1431, 0.7519, 0.976], ["O", "4c", 0.1451, 0.2517, 0.0319], ["O", "4c", 0.216, 0.7701, 0.9618], ["F", "2b", 0, 0.3201, 0.5], ["F", "2b", 0, 0.8191, 0.5], ["F", "4c", 0.0658, 0.1769, 0.5291], ["F", "4c", 0.0659, 0.678, 0.4732], ["F", "4c", 0.1306, 0.3685, 0.5575], ["F", "4c", 0.1325, 0.8609, 0.4572], ["F", "4c", 0.1941, 0.6153, 0.4074], ["F", "4c", 0.1947, 0.132, 0.5932], ["F", "4c", 0.2144, 0.2703, 0.047], ["F", "4c", 0.2498, 0.4238, 0.6127]], "relaxed_in": "r²SCAN", "starting_structure": "a calculated one from the Materials Project"}, "ground_state": {"method": "r²SCAN", "program": "dft", "energy_above_hull_meV_per_atom": 13, "magnetic_order": "none"}, "notes_on_the_results": {"notes": ["Holes, whose edge lies at the zone-boundary point k = (0, 0, 0.5): 0.77 mₑ along b, 16.9 along c and over 1900 along a, with a harmonic mean of 2.22. Their density-of-states mass, with all bands and valleys, is 3.59 mₑ. At the edge's own wavevector, the next band lies 0.10 eV lower. Among the states within 0.1 eV of the edge, that vertical distance falls to about 0.05 eV."]}, "run_times": {"this_property": ["r²SCAN single point with band energies, 6 runs (44 atoms, 25 k-points): from 17 s (bands at 1 k-point) to 4.3 min (bands at 320 k-points) on 16 vCPUs (AMD EPYC), summing to 15 min.", "BoltzTraP2, band interpolation and Boltzmann transport (44 atoms, 11 bands, 460 irreducible k-points): 5 s on 4 vCPUs (AMD EPYC).", "Together these used 4.0 vCPU-hours."]}}